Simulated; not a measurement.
{"formula": "NbSe2", "space_group": "P-6m2", "property": "relaxed structure and formation energy", "method": {"name": "r²SCAN+rVV10", "program": "dft", "known_error": "On layered crystals in our tests, it missed measured formation enthalpies by 0.08 eV per atom and volumes by 1.9% on average. Its competing phases and elements may have used one too. Put on one zero, their energies agreed within 0.13 meV per atom in nine of ten, but about one magnetic run in fifty ended in another state."}, "notes": ["A learned potential took the relaxation's first steps, and DFT finished it. No distortion of lower symmetry was looked for, except any that an order of spins or orbitals brings, so the crystal may be unstable against one.", "The hull is built from a list of measured and predicted phases of these elements, in the same method. Most of those were relaxed by a learned potential and then loosely by DFT, which in a few left the potential's cell as it was.", "In our tests the cohesive energies of 22 transition metals missed by 0.4 eV per atom on average, and a compound carries its elements' errors in proportion.", "The states at the Fermi level are averaged over about 0.1 eV.", "A label such as Nb1 counts that element's sites, in the structure's order.", "The formation energy is relative to bcc Nb and trigonal Se.", "r²SCAN+rVV10 can give a metal moments that are too large, or that the real one lacks, and can choose the wrong order."], "caution": "Some of these results are doubtful; see the notes after them.", "values": {"formation_energy_eV_per_atom": -0.985, "energy_above_hull_meV_per_atom": 24, "cohesive_energy_eV_per_atom": 5.04, "band_gap_eV": 0.0, "states_at_fermi_level_per_eV_per_atom": 0.58, "unenhanced_sommerfeld_coefficient_mJ_per_K2_per_mol_of_atoms": 1.37, "density_g_per_cm3": 6.24, "volume_Å3_per_atom": 22.25, "magnetic_order": "ferromagnetic", "kind_of_order_is_decided_in_this_method": false, "dimensions_of_bonding": 2, "is_polar": false, "nearest_neighbours_Å": {"Nb–Se": 2.6}, "neighbours": {"Nb1, Nb2 and Nb3": "6 Se at 2.60 to 2.61 Å and 6 Nb at 3.48 Å", "Se1, Se2, Se3 and Se4": "3 Nb at 2.60 to 2.61 Å"}, "lowest_mixture_of_other_formulas": [{"formula": "Nb7Se12", "space_group": "C2/m", "share_of_atoms": 0.704, "formation_energy_eV_per_atom": -1.029, "structure_is_by_analogy": true}, {"formula": "NbSe3", "space_group": "P2_1/m", "share_of_atoms": 0.296, "formation_energy_eV_per_atom": -0.801, "structure_is_from": "the Materials Project"}], "energy_above_that_mixture_meV_per_atom": -24}, "measured": ["Measured on NbSe2 (P63/mmc): Sommerfeld coefficient 6.83 mJ/(K²·mol of atoms).", "Measured on NbSe2 (P63/mmc): Sommerfeld coefficient 6.36 mJ/(K² mol of atoms) (from 0.6 to 10 K, by relaxation calorimetry, on a single crystal).", "Measured: band gap 0 eV (a metal, no gap).", "Measured: density 6.28 g/cm³ (layered hexagonal).", "Measured: volume 21.56 Å³/atom (diffraction).", "Measured: volume 22.24 Å³/atom (diffraction)."], "structure": {"cell": {"a": 3.481, "c": 25.451}, "sites": [["Nb", "1a", 0, 0, 0], ["Nb", "1d", "1/3", "2/3", 0.5], ["Nb", "2g", 0, 0, 0.2474], ["Se", "2g", 0, 0, 0.4346], ["Se", "2h", "1/3", "2/3", 0.1827], ["Se", "2i", "2/3", "1/3", 0.0653], ["Se", "2i", "2/3", "1/3", 0.3123]], "relaxed_in": "r²SCAN+rVV10", "before_relaxation": {"source": "a calculated one from the Materials Project", "space_group": "P-6m2", "cell": {"a": 3.511, "c": 26.398}, "sites": [["Nb", "1a", 0, 0, 0], ["Nb", "1d", "1/3", "2/3", 0.5], ["Nb", "2g", 0, 0, 0.2472], ["Se", "2g", 0, 0, 0.4368], ["Se", "2h", "1/3", "2/3", 0.1848], ["Se", "2i", "2/3", "1/3", 0.0631], ["Se", "2i", "2/3", "1/3", 0.3098]]}}, "notes_on_the_results": {"notes": ["Another state ties with parallel spins, which are shown by convention.", "The strongest bonds, judged by their lengths, form layers, and the shortest contact between those is Se–Se at 3.60 Å.", "The crystal lies 24 meV per atom above another structure of this formula, a measured one (COD 1539310) in space group P6_3/mmc. That structure has a formation energy of −1.009 eV per atom and 22.5 Å³ per atom, and is listed with 6 atoms in its primitive cell. On its own mesh of k-points, that structure's gap is zero in r²SCAN+rVV10 (a full calculation may find another magnetic order, and a gap that differs by about 1 eV).", "The magnetic order is undecided, since the lowest states are too close to rank with confidence."]}, "run_times": {"relaxation_and_ground_state": ["r²SCAN+rVV10 single point, 3 runs (12 atoms): from 16 s (242 k-points, light settings) to 37 s (162 k-points, spin-polarised, light settings) on 4 vCPUs (AMD EPYC), summing to 77 s.", "r²SCAN+rVV10 single point, 13 runs (spin-polarised, light settings): from 16 s (12 atoms, 242 k-points) to 3.2 min (48 atoms, 72 k-points) on 16 vCPUs, summing to 14 min.", "r²SCAN+rVV10 relaxation, 4 runs (spin-polarised): from 29 s (12 atoms, 392 k-points, 4 steps) to 68 s (24 atoms, 196 k-points, 5 steps) on 16 vCPUs, summing to 3.0 min.", "r²SCAN+rVV10 single point (48 atoms, 72 k-points, spin-polarised, light settings): 15 min on 16 vCPUs (AMD EPYC).", "r²SCAN+rVV10 single point with band energies (12 atoms, 392 k-points, bands at 104 k-points, spin-polarised): 82 s on 16 vCPUs (AMD EPYC).", "Together these used 8.8 vCPU-hours."]}}